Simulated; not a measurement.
{"material": "Two layers of H-WSeTe (Se–W–Te from the bottom), antiparallel", "series": ["One layer on H-WSeTe (Se–W–Te from the bottom), antiparallel, on a common lattice: the upper layer changes", "H-WSeTe (Se–W–Te from the bottom) on one layer, antiparallel, on a common lattice: the lower layer changes"], "method": "Plane-wave PAW DFT in VASP, with static nuclei and a dipole correction, for a free-standing stack. It's relaxed in r²SCAN+rVV10 at 380 eV and 12×12 k-points, and again in each of rev-vdW-DF2, optB86b-vdW and LDA, on that method's own lattice. The lattice is the lone layer's. HSE06-D3(BJ) gives single points on the r²SCAN+rVV10 structures, at 350 eV and 9×9 k-points. Levels are generalised Kohn–Sham ones, on the mesh and the lines of symmetry, or for HSE06 on its mesh and at the main method's edges and valleys. Spin–orbit coupling is left out unless it's named, and starts with spin were tried in r²SCAN+rVV10. Each layer's type of structure is assumed, and it may never have been made in that form. The whole upper layer is shifted along the cell's long diagonal, and at each shift only its mean place in the plane is held. Each stacking keeps its symmetry, which in the hollows is threefold. Barriers and stresses are read from a Fourier series through those energies and slopes. Real bilayers switch by moving their walls, so the barrier gives no coercive field. The FFT grids are set by hand, so that compared runs share them, and VASP warns wherever one is under its accurate size.", "definitions": "In the eclipsed stacking the facing anions lie over each other, and the hollow ones are a third and two thirds of the cell's long diagonal from it. A stacking's letters are its planes' sites from the bottom, with capitals for the anions and a space between layers. Two layers are parallel if the sites run the same way from the first plane of each to its second. The binding energy is against the layers alone on the same lattice, per area of one interface, and a spacing is between the facing planes of atoms. The potential's step is the electrostatic potential in the vacuum above less that below, and so is positive where the dipole points up. An electron's vacuum level is that much higher below than above. The polarisation is the dipole per area, which is ε₀ times the step. The moved electrons are those that cross the middle of a gap as the layers are put together.", "known_errors": ["Against measurements, r²SCAN+rVV10's mean absolute error, as a share of their mean, is 16% for the steps of BN's and four dichalcogenides' parallel stacks of 2 to 6 layers (chiefly Wang et al., arXiv:2108.07659, and Cao et al., arXiv:2407.20303; 14 values, mostly too low; 18% in changes between like cases, with 13 of 16 the right way; mark met); 2.8% for a BN bilayer's steps up to 1.7 GPa (arXiv:2609.30491; 5 values, mostly too high; 13% in changes between like cases, with 10 of 10 the right way; mark met); 6% for the splittings at K between the layers of WSe₂ (2 values; 36% in changes between like cases, with 1 of 1 the right way; mark met); 7% for bilayers' shear modes (10 values, mostly too low; 29% in changes between like cases, with 4 of 4 the right way; mark met); 6% for their breathing modes (7 values, mostly too low; 48% in changes between like cases, with 5 of 5 the right way; mark met); 51% for a shear wall's width in WS₂ (Weston et al., arXiv:1911.12664, who don't define it; 1 value, too high; mark missed); 0.3% for hexagonal layers' lattice constants, against their bulk crystals' (11 values, mostly too high; 2.2% in changes between like cases, with 53 of 53 the right way; mark met); 1.6% for the distances between layers' middles, against their bulk crystals' (13 values, mostly too high; 3.4% in changes between like cases, with 67 of 67 the right way; mark met). The marks are our own, and were set beforehand.", "Barriers and binding energies weren't checked against measurements. In an early sample of these bilayers, the bridge's energy differs from the RPA's by 6% (40 cases, and 30% at worst) in r²SCAN+rVV10, and by 77% (40 cases, mostly above, and 124% at worst) in HSE06-D3(BJ). Neither the RPA nor HSE06-D3(BJ) has its own spacings, on which that energy depends steeply.", "The LDA has no long-range dispersion. Its binding energies in an early sample of bilayers differ from r²SCAN+rVV10's by 34% (144 cases, mostly below, and 50% at worst).", "In an early sample, Quantum ESPRESSO differs from VASP by 7% (47 cases, mostly below, and at worst −9.9 against +1.9 mV) in the step, and 11% (56 cases, mostly below, and 18% at worst) in the bridge's energy. Each such percentage is the sum of the differences' sizes over the sum of the values'. A later case can differ by more than the sample's worst.", "A Janus layer's own step differs between the codes through Quantum ESPRESSO's potentials, which were made for PBE. In one MoSSe layer its step is 11% under VASP's with PseudoDojo's and 5% over with SG15's, while harder potentials move VASP's by under 2%.", "Band edges and gaps weren't checked against measurements. These methods' gaps, HSE06's included, are usually under a free layer's quasiparticle gap."], "layers_from_the_bottom": [{"layer": "H-WSeTe (Se–W–Te from the bottom)", "structure": "trigonal prismatic (H)", "r²SCAN+rVV10": {"own_lattice_constant_A": 3.419, "strain_percent": 0.0, "size_of_its_own_step_V": 0.748}}], "symmetry": "The two hollow stackings aren't related by symmetry, so they can differ in energy, and their dipoles needn't be opposite.", "lattice_constant_A": {"r²SCAN+rVV10": 3.419, "rev-vdW-DF2": 3.414, "optB86b-vdW": 3.41, "LDA": 3.363}, "binding_energy_in_the_lower_hollow_meV_per_A2": {"r²SCAN+rVV10": 22.54, "LDA": 15.0}, "stackings": {"first hollow": {"sites": "AbA BaB", "spacing_A": {"r²SCAN+rVV10": 3.396, "rev-vdW-DF2": 3.286, "optB86b-vdW": 3.294, "LDA": 3.171}, "potential's_step_mV": {"r²SCAN+rVV10": 1404.7, "rev-vdW-DF2": 1265.4, "optB86b-vdW": 1267.7, "LDA": 1238.4, "HSE06-D3(BJ)": 1458.4}, "upward_force_left_on_the_upper_layer_eV_per_A_per_cell": {"HSE06-D3(BJ)": -0.197}, "electrons_moved_up_1e12_per_cm2": {"r²SCAN+rVV10": [3.03]}, "shear_mode_of_rigid_layers_per_cm": {"r²SCAN+rVV10": 14.6, "optB86b-vdW": 15.6, "LDA": 17.8}, "breathing_mode_of_rigid_layers_per_cm": {"r²SCAN+rVV10": 24.3, "rev-vdW-DF2": 25.5, "optB86b-vdW": 25.2, "LDA": 26.8}, "gap_eV": {"r²SCAN+rVV10": 0.835, "rev-vdW-DF2": 0.845, "rev-vdW-DF2 with spin–orbit coupling": 0.523, "optB86b-vdW": 0.845, "LDA": 0.894, "HSE06": 1.115}, "valence_and_conduction_edges_against_the_vacuum_above_eV": {"r²SCAN+rVV10": [-4.135, -3.3], "rev-vdW-DF2": [-4.259, -3.414], "rev-vdW-DF2 with spin–orbit coupling": [-4.027, -3.504], "optB86b-vdW": [-4.205, -3.36], "LDA": [-4.352, -3.458], "HSE06": [-4.219, -3.105]}, "their_places": {"r²SCAN+rVV10": ["K, with 99% and 1% on the layers from the bottom", "K, with 0% and 100% on the layers from the bottom"], "rev-vdW-DF2 with spin–orbit coupling": ["K, with 98% and 2% on the layers from the bottom", "0.58 of the way from Γ to K, with 9% and 91% on the layers from the bottom"], "HSE06": ["K, with 99% and 1% on the layers from the bottom", "K, with 0% and 100% on the layers from the bottom"]}}, "second hollow": {"sites": "AbA CbC", "energy_over_the_first_hollow_meV_per_cell": {"r²SCAN+rVV10": 30.21, "LDA": 49.28, "HSE06-D3(BJ)": 52.49}, "spacing_A": {"r²SCAN+rVV10": 3.539, "rev-vdW-DF2": 3.443, "optB86b-vdW": 3.455, "LDA": 3.395}, "potential's_step_mV": {"r²SCAN+rVV10": 1362.0, "rev-vdW-DF2": 1216.0, "optB86b-vdW": 1220.2, "LDA": 1185.3, "HSE06-D3(BJ)": 1421.8}, "upward_force_left_on_the_upper_layer_eV_per_A_per_cell": {"HSE06-D3(BJ)": -0.172}, "electrons_moved_up_1e12_per_cm2": {"r²SCAN+rVV10": [4.19]}, "shear_mode_of_rigid_layers_per_cm": {"r²SCAN+rVV10": 8.6, "optB86b-vdW": 8.8, "LDA": 8.0}, "breathing_mode_of_rigid_layers_per_cm": {"r²SCAN+rVV10": 21.4, "rev-vdW-DF2": 21.8, "optB86b-vdW": 21.6, "LDA": 20.2}, "gap_eV": {"r²SCAN+rVV10": 0.856, "rev-vdW-DF2": 0.887, "rev-vdW-DF2 with spin–orbit coupling": 0.558, "optB86b-vdW": 0.886, "LDA": 0.938, "HSE06": 1.133}, "valence_and_conduction_edges_against_the_vacuum_above_eV": {"r²SCAN+rVV10": [-4.16, -3.304], "rev-vdW-DF2": [-4.286, -3.399], "rev-vdW-DF2 with spin–orbit coupling": [-4.043, -3.485], "optB86b-vdW": [-4.231, -3.345], "LDA": [-4.376, -3.438], "HSE06": [-4.24, -3.106]}, "their_places": {"r²SCAN+rVV10": ["K, with 99% and 1% on the layers from the bottom", "K, with 0% and 100% on the layers from the bottom"], "rev-vdW-DF2 with spin–orbit coupling": ["K, with 99% and 1% on the layers from the bottom", "0.58 of the way from Γ to K, with 8% and 92% on the layers from the bottom"], "HSE06": ["K, with 99% and 1% on the layers from the bottom", "K, with 0% and 100% on the layers from the bottom"]}}, "bridge": {"sites": "midway between the hollows", "energy_over_the_first_hollow_meV_per_cell": {"r²SCAN+rVV10": 28.8, "LDA": 41.9, "HSE06-D3(BJ)": 54.93}, "spacing_A": {"r²SCAN+rVV10": 3.56, "LDA": 3.393}, "potential's_step_mV": {"r²SCAN+rVV10": 1387.8, "LDA": 1219.2, "HSE06-D3(BJ)": 1443.9}, "upward_force_left_on_the_upper_layer_eV_per_A_per_cell": {"HSE06-D3(BJ)": -0.173}}, "eclipsed": {"sites": "AbA AcA", "energy_over_the_first_hollow_meV_per_cell": {"r²SCAN+rVV10": 81.68, "LDA": 88.37, "HSE06-D3(BJ)": 166.56}, "spacing_A": {"r²SCAN+rVV10": 4.013, "rev-vdW-DF2": 3.917, "optB86b-vdW": 3.922, "LDA": 3.917}, "potential's_step_mV": {"r²SCAN+rVV10": 1416.7, "rev-vdW-DF2": 1281.3, "optB86b-vdW": 1284.4, "LDA": 1267.9, "HSE06-D3(BJ)": 1470.7}, "upward_force_left_on_the_upper_layer_eV_per_A_per_cell": {"HSE06-D3(BJ)": -0.141}}}, "sliding_between_the_hollows": {"change_in_the_step_from_the_first_to_the_second_mV": {"r²SCAN+rVV10": -42.7, "rev-vdW-DF2": -49.4, "optB86b-vdW": -47.4, "LDA": -53.1, "HSE06-D3(BJ)": -36.6}, "half_the_change_in_polarisation_pC_per_m": {"r²SCAN+rVV10": 0.189, "rev-vdW-DF2": 0.219, "optB86b-vdW": 0.21, "LDA": 0.235, "HSE06-D3(BJ)": 0.162}, "methods_agree_on_that_change's_sign": "yes", "methods_agree_on_the_lower_hollow": "yes", "barrier_from_the_lower_hollow_meV_per_cell": {"r²SCAN+rVV10": 32.92, "LDA": 50.55}, "barrier_from_the_lower_hollow_meV_per_A2": {"r²SCAN+rVV10": 3.252, "LDA": 5.162}, "barrier_from_the_higher_hollow_meV_per_cell": {"r²SCAN+rVV10": 2.71, "LDA": 1.27}, "largest_shear_stress_out_of_the_lower_hollow_MPa": {"r²SCAN+rVV10": 624.0, "LDA": 947.0}}, "r²SCAN+rVV10_along_the_long_diagonal": {"shift_from_the_eclipsed_stacking_A": [0.0, 0.987, 1.974, 2.468, 2.961, 3.455, 3.948, 4.935], "energy_meV_per_cell": [81.68, 52.88, 0.0, 12.79, 28.8, 32.79, 30.21, 58.65], "spacing_A": [4.013, 3.763, 3.396, 3.468, 3.56, 3.571, 3.539, 3.8], "potential's_step_mV": [1416.7, 1406.2, 1404.7, 1400.0, 1387.8, 1371.7, 1362.0, 1397.5]}, "r²SCAN+rVV10_structure_in_the_first_hollow": {"cell_A": [[2.9611, -1.7096, 0.0], [2.9611, 1.7096, 0.0], [0.0, 0.0, 25.0]], "fractional_positions": {"Se": "0.0000 0.0000 0.2932; 0.3333 0.3333 0.5679", "W": "0.3333 0.3333 0.3577; 0.0000 0.0000 0.6326", "Te": "0.0000 0.0000 0.4321; 0.3333 0.3333 0.7068"}}, "run_times": ["r²SCAN+rVV10 relaxation in VASP, 6 runs (3 to 6 atoms): 89 to 270 s each on 8 vCPUs (AMD EPYC).", "r²SCAN+rVV10 relaxation in VASP, 6 runs (6 atoms): 194 to 441 s each on 16 vCPUs (AMD EPYC, Intel Xeon).", "r²SCAN+rVV10 single point and bands in VASP, 2 runs (6 atoms): 135 to 250 s each on 16 vCPUs (AMD EPYC).", "r²SCAN+rVV10 single points in VASP, 2 runs (6 atoms): 342 to 483 s each on 8 vCPUs (AMD EPYC).", "rev-vdW-DF2 relaxation in VASP, 10 runs (3 to 6 atoms): 32 to 288 s each on 8 vCPUs (AMD EPYC, Intel Xeon).", "rev-vdW-DF2 single point and bands in VASP, 2 runs (6 atoms): 103 to 139 s each on 8 vCPUs (AMD EPYC, Intel Xeon).", "rev-vdW-DF2 single point and bands with spin–orbit coupling in VASP, 2 runs (6 atoms): 248 to 268 s each on 16 vCPUs (AMD EPYC, Intel Xeon).", "rev-vdW-DF2 single points in VASP, 2 runs (6 atoms): 158 to 494 s each on 8 vCPUs (AMD EPYC).", "optB86b-vdW relaxation in VASP, 10 runs (3 to 6 atoms): 41 to 316 s each on 8 vCPUs (AMD EPYC, Intel Xeon).", "optB86b-vdW single point and bands in VASP, 2 runs (6 atoms): 85 to 94 s each on 8 vCPUs (Intel Xeon).", "optB86b-vdW single points in VASP, 2 runs (6 atoms): 226 to 232 s each on 8 vCPUs (AMD EPYC, Intel Xeon).", "LDA relaxation in VASP, 10 runs (3 to 6 atoms): 25 to 246 s each on 8 vCPUs (AMD EPYC, Intel Xeon).", "LDA single point and bands in VASP, 2 runs (6 atoms): 70 to 95 s each on 8 vCPUs (AMD EPYC).", "LDA single points in VASP, 2 runs (6 atoms): 140 to 206 s each on 8 vCPUs (AMD EPYC).", "HSE06-D3(BJ) single point in VASP, 4 runs (6 atoms): 688 to 2,750 s each on 32 vCPUs (AMD EPYC, Intel Xeon).", "r²SCAN+rVV10 single points with spin in VASP, 2 runs (6 atoms): 391 to 465 s each on 8 vCPUs (AMD EPYC, Intel Xeon).", "r²SCAN+rVV10 single points of the layers, together and alone, in VASP, 2 runs (6 atoms): 181 to 188 s each on 8 vCPUs (AMD EPYC, Intel Xeon)."]}